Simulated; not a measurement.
{"material": "amorphous Si₀.₇Hf₀.₃O₂ on GaN", "family": "amorphous insulators on GaN and silicon carbide", "design": {"channel": "GaN", "host": "Si", "guest": "Hf", "share": 0.3, "nitrogen": 0}, "what": "one periodic stack of amorphous Si₀.₇Hf₀.₃O₂ and GaN(0001), with two interfaces", "formula": "Ga120Hf12H18N120O89Si28", "method": "Quenched from the melt with the learned potential PET-MAD, and partly relaxed in r²SCAN with the channel's inner planes held. The barriers use this stack's line-up, HSE06 edges for the channel, and dielectric-dependent PBE0 edges for the vibrating glass. The channel is two mirrored halves, whose backs are capped with hydrogen and face each other across a gap.", "check_against_measurements": {"summary": "Barriers for holes were compared with 18 photoemission values from three groups, mostly of simple oxides on GaN. A change of insulator within one group's values was 0.63 eV off, against 1.03 eV for predicting no change, but among the metal oxides alone it was hardly better than predicting no change. Barriers for electrons failed the same check (1.6 eV off, no better than no change), and oxynitrides, the interface's own dipole and the other properties are unchecked.", "properties": {"barrier for holes": {"bar": "missed, with an error in a change of 0.63 eV, where 0.5 was allowed and predicting no change gives 1.03", "least_change_taken_as_resolved": "0.65 eV"}}, "failed": {"barrier for electrons": "an error in a change of 1.63 eV, against a bar of 0.50 and 1.60 for predicting no change"}}, "caveats": ["The hybrid's gaps of these glasses can miss those of real films by about 2 eV either way. Silica's is 9.9 eV against a measured 8.9 (Afanas'ev and Stesmans, 2000), and MgO's barriers on GaN are 2.3 eV for holes and 0.1 for electrons, against a measured 1.2 and 2.8 (Supardan and colleagues, 2019)."], "caution": "Some of these results are doubtful; see the notes after them.", "against_photoemission": "This very pair wasn't compared. In the check's SiO₂ on GaN, the barrier for holes is within 0.1 eV of the median of 2 series of measurements (whose values span 1.2 eV). This design may miss by another amount.", "quench_ps": 13.8, "barriers_ev": {"electrons": 2.289, "holes": 3.004}, "r2scan_gap_at_one_k_point_ev": 1.083, "largest_force_left_ev_angstrom": 0.093, "structure_from_learned_potential": {"lattice_angstrom": [[9.567, 5.524, 0.0], [-9.567, 5.524, 0.0], [0.0, 0.0, 48.001]], "sites_fractional": [["Ga", 0.0019, 0.5023, 0.5819], ["Ga", 0.1651, 0.8351, 0.5825], ["Ga", 0.9969, 0.9957, 0.5829], ["Ga", 0.1703, 0.3313, 0.5827], ["Ga", 0.3361, 0.6637, 0.5841], ["Ga", 0.3315, 0.1678, 0.5837], ["Ga", 0.5132, 0.5006, 0.584], ["Ga", 0.6693, 0.8354, 0.5841], ["Ga", 0.4984, 0.9965, 0.5841], ["Ga", 0.6622, 0.3262, 0.5872], ["Ga", 0.829, 0.661, 0.5853], ["Ga", 0.8314, 0.1645, 0.5822], ["N", 0.1684, 0.668, 0.5714], ["N", 0.3315, 0.0001, 0.5706], ["N", 0.1652, 0.1635, 0.5699], ["N", 0.3407, 0.4966, 0.5716], ["N", 0.4992, 0.8302, 0.5711], ["N", 0.5008, 0.3285, 0.5709], ["N", 0.6714, 0.6712, 0.5702], ["N", 0.833, 0.9991, 0.5695], ["N", 0.6642, 0.1626, 0.5707], ["N", 0.8303, 0.4927, 0.5722], ["N", 0.9968, 0.8296, 0.5706], ["N", 0.0047, 0.3379, 0.5711], ["Ga", 0.1674, 0.6673, 0.53], ["Ga", 0.3335, 0.0006, 0.5302], ["Ga", 0.1666, 0.1657, 0.5298], ["Ga", 0.3351, 0.4994, 0.5305], ["Ga", 0.5006, 0.8334, 0.5305], ["Ga", 0.5004, 0.3324, 0.5305], ["Ga", 0.6677, 0.6679, 0.5302], ["Ga", 0.833, 0.9992, 0.5298], ["Ga", 0.6659, 0.1664, 0.5305], ["Ga", 0.8316, 0.4985, 0.5308], ["Ga", 0.999, 0.8329, 0.5302], ["Ga", 0.0006, 0.3336, 0.5299], ["N", 0.0, 0.5, 0.5171], ["N", 0.1667, 0.8333, 0.5171], ["N", 0.0, 0.0, 0.5171], ["N", 0.1667, 0.3333, 0.5171], ["N", 0.3333, 0.6667, 0.5171], ["N", 0.3333, 0.1667, 0.5171], ["N", 0.5, 0.5, 0.5171], ["N", 0.6667, 0.8333, 0.5171], ["N", 0.5, 0.0, 0.5171], ["N", 0.6667, 0.3333, 0.5171], ["N", 0.8333, 0.6667, 0.5171], ["N", 0.8333, 0.1667, 0.5171], ["Ga", 0.0, 0.5, 0.4763], ["Ga", 0.1667, 0.8333, 0.4763], ["Ga", 0.0, 0.0, 0.4763], ["Ga", 0.1667, 0.3333, 0.4763], ["Ga", 0.3333, 0.6667, 0.4763], ["Ga", 0.3333, 0.1667, 0.4763], ["Ga", 0.5, 0.5, 0.4763], ["Ga", 0.6667, 0.8333, 0.4763], ["Ga", 0.5, 0.0, 0.4763], ["Ga", 0.6667, 0.3333, 0.4763], ["Ga", 0.8333, 0.6667, 0.4763], ["Ga", 0.8333, 0.1667, 0.4763], ["N", 0.1667, 0.6667, 0.463], ["N", 0.3333, 1.0, 0.463], ["N", 0.1667, 0.1667, 0.463], ["N", 0.3333, 0.5, 0.463], ["N", 0.5, 0.8333, 0.463], ["N", 0.5, 0.3333, 0.463], ["N", 0.6667, 0.6667, 0.463], ["N", 0.8333, 1.0, 0.463], ["N", 0.6667, 0.1667, 0.463], ["N", 0.8333, 0.5, 0.463], ["N", 0.0, 0.8333, 0.463], ["N", 1.0, 0.3333, 0.463], ["Ga", 0.1667, 0.6667, 0.4222], ["Ga", 0.3333, 1.0, 0.4222], ["Ga", 0.1667, 0.1667, 0.4222], ["Ga", 0.3333, 0.5, 0.4222], ["Ga", 0.5, 0.8333, 0.4222], ["Ga", 0.5, 0.3333, 0.4222], ["Ga", 0.6667, 0.6667, 0.4222], ["Ga", 0.8333, 1.0, 0.4222], ["Ga", 0.6667, 0.1667, 0.4222], ["Ga", 0.8333, 0.5, 0.4222], ["Ga", 0.0, 0.8333, 0.4222], ["Ga", 1.0, 0.3333, 0.4222], ["N", 0.0, 0.5, 0.4089], ["N", 0.1667, 0.8333, 0.4089], ["N", 0.0, 0.0, 0.4089], ["N", 0.1667, 0.3333, 0.4089], ["N", 0.3333, 0.6667, 0.4089], ["N", 0.3333, 0.1667, 0.4089], ["N", 0.5, 0.5, 0.4089], ["N", 0.6667, 0.8333, 0.4089], ["N", 0.5, 0.0, 0.4089], ["N", 0.6667, 0.3333, 0.4089], ["N", 0.8333, 0.6667, 0.4089], ["N", 0.8333, 0.1667, 0.4089], ["Ga", 0.0, 0.5, 0.3681], ["Ga", 0.1667, 0.8333, 0.3681], ["Ga", 0.0, 0.0, 0.3681], ["Ga", 0.1667, 0.3333, 0.3681], ["Ga", 0.3333, 0.6667, 0.3681], ["Ga", 0.3333, 0.1667, 0.3681], ["Ga", 0.5, 0.5, 0.3681], ["Ga", 0.6667, 0.8333, 0.3681], ["Ga", 0.5, 0.0, 0.3681], ["Ga", 0.6667, 0.3333, 0.3681], ["Ga", 0.8333, 0.6667, 0.3681], ["Ga", 0.8333, 0.1667, 0.3681], ["N", 0.1667, 0.6667, 0.3548], ["N", 0.3333, 1.0, 0.3548], ["N", 0.1667, 0.1667, 0.3548], ["N", 0.3333, 0.5, 0.3548], ["N", 0.5, 0.8333, 0.3548], ["N", 0.5, 0.3333, 0.3548], ["N", 0.6667, 0.6667, 0.3548], ["N", 0.8333, 1.0, 0.3548], ["N", 0.6667, 0.1667, 0.3548], ["N", 0.8333, 0.5, 0.3548], ["N", 0.0, 0.8333, 0.3548], ["N", 1.0, 0.3333, 0.3548], ["H", 0.3333, 1.0, 0.3335], ["H", 0.1667, 0.1667, 0.3335], ["H", 0.3333, 0.5, 0.3335], ["H", 0.5, 0.8333, 0.3335], ["H", 0.6667, 0.6667, 0.3335], ["H", 0.6667, 0.1667, 0.3335], ["H", 0.8333, 0.5, 0.3335], ["H", 0.0, 0.8333, 0.3335], ["H", 1.0, 0.3333, 0.3335], ["Ga", 0.9961, 0.5109, 0.9976], ["Ga", 0.1662, 0.8397, 0.0001], ["Ga", 0.9964, 0.0007, 0.9957], ["Ga", 0.1628, 0.34, 0.9997], ["Ga", 0.3372, 0.6676, 0.9992], ["Ga", 0.3317, 0.1693, 0.9988], ["Ga", 0.5008, 0.4997, 0.0014], ["Ga", 0.6688, 0.836, 0.9987], ["Ga", 0.5003, 0.0086, 0.9992], ["Ga", 0.663, 0.3303, 0.9993], ["Ga", 0.8289, 0.6666, 0.0048], ["Ga", 0.8308, 0.1688, 0.9981], ["N", 0.1698, 0.6719, 0.012], ["N", 0.332, 0.0049, 0.0146], ["N", 0.1605, 0.1679, 0.0107], ["N", 0.3321, 0.4979, 0.0141], ["N", 0.502, 0.838, 0.0116], ["N", 0.4983, 0.33, 0.014], ["N", 0.6638, 0.6684, 0.0144], ["N", 0.8347, 0.0029, 0.0125], ["N", 0.6693, 0.169, 0.0138], ["N", 0.8288, 0.5006, 0.0139], ["N", 0.9943, 0.8356, 0.0129], ["N", 0.9974, 0.3428, 0.0119], ["Ga", 0.1673, 0.6673, 0.0531], ["Ga", 0.334, 0.0014, 0.0541], ["Ga", 0.1656, 0.1662, 0.0528], ["Ga", 0.3329, 0.4993, 0.0542], ["Ga", 0.5006, 0.8346, 0.053], ["Ga", 0.4999, 0.3318, 0.054], ["Ga", 0.6655, 0.6671, 0.0548], ["Ga", 0.8341, 0.0007, 0.053], ["Ga", 0.6673, 0.1667, 0.0537], ["Ga", 0.8328, 0.4987, 0.0543], ["Ga", 0.0003, 0.8353, 0.054], ["Ga", 0.999, 0.3345, 0.053], ["N", 0.0, 0.5, 0.0674], ["N", 0.1667, 0.8333, 0.0674], ["N", 0.0, 0.0, 0.0674], ["N", 0.1667, 0.3333, 0.0674], ["N", 0.3333, 0.6667, 0.0674], ["N", 0.3333, 0.1667, 0.0674], ["N", 0.5, 0.5, 0.0674], ["N", 0.6667, 0.8333, 0.0674], ["N", 0.5, 0.0, 0.0674], ["N", 0.6667, 0.3333, 0.0674], ["N", 0.8333, 0.6667, 0.0674], ["N", 0.8333, 0.1667, 0.0674], ["Ga", 0.0, 0.5, 0.1082], ["Ga", 0.1667, 0.8333, 0.1082], ["Ga", 0.0, 0.0, 0.1082], ["Ga", 0.1667, 0.3333, 0.1082], ["Ga", 0.3333, 0.6667, 0.1082], ["Ga", 0.3333, 0.1667, 0.1082], ["Ga", 0.5, 0.5, 0.1082], ["Ga", 0.6667, 0.8333, 0.1082], ["Ga", 0.5, 0.0, 0.1082], ["Ga", 0.6667, 0.3333, 0.1082], ["Ga", 0.8333, 0.6667, 0.1082], ["Ga", 0.8333, 0.1667, 0.1082], ["N", 0.1667, 0.6667, 0.1215], ["N", 0.3333, 1.0, 0.1215], ["N", 0.1667, 0.1667, 0.1215], ["N", 0.3333, 0.5, 0.1215], ["N", 0.5, 0.8333, 0.1215], ["N", 0.5, 0.3333, 0.1215], ["N", 0.6667, 0.6667, 0.1215], ["N", 0.8333, 1.0, 0.1215], ["N", 0.6667, 0.1667, 0.1215], ["N", 0.8333, 0.5, 0.1215], ["N", 0.0, 0.8333, 0.1215], ["N", 1.0, 0.3333, 0.1215], ["Ga", 0.1667, 0.6667, 0.1623], ["Ga", 0.3333, 1.0, 0.1623], ["Ga", 0.1667, 0.1667, 0.1623], ["Ga", 0.3333, 0.5, 0.1623], ["Ga", 0.5, 0.8333, 0.1623], ["Ga", 0.5, 0.3333, 0.1623], ["Ga", 0.6667, 0.6667, 0.1623], ["Ga", 0.8333, 1.0, 0.1623], ["Ga", 0.6667, 0.1667, 0.1623], ["Ga", 0.8333, 0.5, 0.1623], ["Ga", 0.0, 0.8333, 0.1623], ["Ga", 1.0, 0.3333, 0.1623], ["N", 0.0, 0.5, 0.1757], ["N", 0.1667, 0.8333, 0.1757], ["N", 0.0, 0.0, 0.1757], ["N", 0.1667, 0.3333, 0.1757], ["N", 0.3333, 0.6667, 0.1757], ["N", 0.3333, 0.1667, 0.1757], ["N", 0.5, 0.5, 0.1757], ["N", 0.6667, 0.8333, 0.1757], ["N", 0.5, 0.0, 0.1757], ["N", 0.6667, 0.3333, 0.1757], ["N", 0.8333, 0.6667, 0.1757], ["N", 0.8333, 0.1667, 0.1757], ["Ga", 0.0, 0.5, 0.2164], ["Ga", 0.1667, 0.8333, 0.2164], ["Ga", 0.0, 0.0, 0.2164], ["Ga", 0.1667, 0.3333, 0.2164], ["Ga", 0.3333, 0.6667, 0.2164], ["Ga", 0.3333, 0.1667, 0.2164], ["Ga", 0.5, 0.5, 0.2164], ["Ga", 0.6667, 0.8333, 0.2164], ["Ga", 0.5, 0.0, 0.2164], ["Ga", 0.6667, 0.3333, 0.2164], ["Ga", 0.8333, 0.6667, 0.2164], ["Ga", 0.8333, 0.1667, 0.2164], ["N", 0.1667, 0.6667, 0.2298], ["N", 0.3333, 1.0, 0.2298], ["N", 0.1667, 0.1667, 0.2298], ["N", 0.3333, 0.5, 0.2298], ["N", 0.5, 0.8333, 0.2298], ["N", 0.5, 0.3333, 0.2298], ["N", 0.6667, 0.6667, 0.2298], ["N", 0.8333, 1.0, 0.2298], ["N", 0.6667, 0.1667, 0.2298], ["N", 0.8333, 0.5, 0.2298], ["N", 0.0, 0.8333, 0.2298], ["N", 1.0, 0.3333, 0.2298], ["H", 0.3333, 1.0, 0.251], ["H", 0.1667, 0.1667, 0.251], ["H", 0.3333, 0.5, 0.251], ["H", 0.5, 0.8333, 0.251], ["H", 0.6667, 0.6667, 0.251], ["H", 0.6667, 0.1667, 0.251], ["H", 0.8333, 0.5, 0.251], ["H", 0.0, 0.8333, 0.251], ["H", 1.0, 0.3333, 0.251], ["Si", 0.6252, 0.5262, 0.649], ["O", 0.9363, 0.4505, 0.7629], ["Si", 0.2169, 0.7072, 0.9123], ["O", 0.1286, 0.9776, 0.7287], ["O", 0.5149, 0.7528, 0.6661], ["O", 0.5483, 0.5307, 0.7968], ["O", 0.0603, 0.5755, 0.632], ["O", 0.7607, 0.7493, 0.7703], ["O", 0.3339, 0.2109, 0.9597], ["O", 0.5384, 0.4842, 0.9654], ["O", 0.6844, 0.235, 0.9103], ["O", 0.8853, 0.6636, 0.6209], ["Hf", 0.1642, 0.0762, 0.8789], ["O", 0.3661, 0.6283, 0.9638], ["O", 0.5139, 0.1415, 0.6698], ["Si", 0.7198, 0.9304, 0.8918], ["Si", 0.4042, 0.7542, 0.6868], ["Hf", 0.3219, 0.0041, 0.9421], ["O", 0.2843, 0.5344, 0.7618], ["Si", 0.8322, 0.8498, 0.9438], ["O", 0.2701, 0.7253, 0.6671], ["O", 0.3509, 0.62, 0.7072], ["O", 0.2566, 0.9201, 0.8293], ["O", 0.9646, 0.2417, 0.8249], ["O", 0.5884, 0.0109, 0.7615], ["Hf", 0.9992, 0.2079, 0.9343], ["O", 0.8727, 0.1696, 0.7125], ["Hf", 0.6666, 0.8898, 0.765], ["O", 0.8053, 0.3416, 0.8107], ["O", 0.7037, 0.342, 0.9628], ["O", 0.2767, 0.9601, 0.6835], ["O", 0.6588, 0.3034, 0.7643], ["Si", 0.9496, 0.8872, 0.8219], ["Hf", 0.9588, 0.864, 0.7564], ["O", 0.3186, 0.8284, 0.9328], ["O", 0.6414, 0.8466, 0.8041], ["Si", 0.6672, 0.2733, 0.6559], ["O", 0.68, 0.4247, 0.6636], ["O", 0.9938, 0.5815, 0.963], ["O", 0.1786, 0.2808, 0.796], ["Si", 0.4001, 0.5829, 0.7358], ["O", 0.4073, 0.4386, 0.7363], ["O", 0.776, 0.229, 0.6693], ["O", 0.6179, 0.5069, 0.6151], ["Si", 0.8185, 0.2384, 0.8324], ["O", 0.1644, 0.9152, 0.9668], ["O", 0.2818, 0.759, 0.8808], ["Si", 0.3877, 0.0733, 0.84], ["O", 0.1527, 0.694, 0.7956], ["O", 0.4779, 0.831, 0.843], ["O", 0.1152, 0.2155, 0.7336], ["Si", 0.8213, 0.2489, 0.8961], ["O", 0.0137, 0.7277, 0.6705], ["Hf", 0.49, 0.1169, 0.7715], ["O", 0.0217, 0.9411, 0.8507], ["O", 0.0956, 0.1698, 0.902], ["Si", 0.9515, 0.1475, 0.7388], ["O", 0.2751, 0.2182, 0.6863], ["Si", 0.437, 0.3638, 0.9444], ["Si", 0.7954, 0.4071, 0.7814], ["Hf", 0.2649, 0.3389, 0.6582], ["O", 0.964, 0.3406, 0.9124], ["O", 0.8677, 0.1702, 0.619], ["O", 0.3211, 0.1652, 0.8509], ["O", 0.5566, 0.8878, 0.8946], ["Si", 0.0122, 0.1848, 0.7992], ["O", 0.1701, 0.6959, 0.7282], ["O", 0.4909, 0.0609, 0.9641], ["Si", 0.6799, 0.3512, 0.9306], ["O", 0.4828, 0.1395, 0.8123], ["O", 0.8518, 0.1656, 0.9611], ["O", 0.966, 0.0001, 0.9551], ["O", 0.6959, 0.0793, 0.8269], ["Si", 0.4348, 0.0372, 0.6974], ["O", 0.7371, 0.9073, 0.8582], ["Si", 0.4374, 0.8757, 0.8727], ["O", 0.933, 0.1927, 0.7702], ["Si", 0.7168, 0.6356, 0.796], ["O", 0.8039, 0.5016, 0.9197], ["O", 0.4577, 0.0296, 0.8651], ["O", 0.3663, 0.2267, 0.7658], ["O", 0.4508, 0.9688, 0.6209], ["O", 0.9961, 0.1773, 0.6644], ["O", 0.8653, 0.9745, 0.7421], ["Hf", 0.3301, 0.0117, 0.6411], ["O", 0.5368, 0.7254, 0.7441], ["Hf", 0.101, 0.7986, 0.707], ["O", 0.8822, 0.7338, 0.9456], ["O", 0.8031, 0.7397, 0.8221], ["Hf", 0.1314, 0.5884, 0.7624], ["O", 0.7569, 0.9667, 0.6716], ["O", 0.1505, 0.3668, 0.9593], ["O", 0.9913, 0.0101, 0.6212], ["Si", 0.9369, 0.6247, 0.9361], ["O", 0.7081, 0.6905, 0.6594], ["O", 0.6754, 0.8449, 0.6216], ["Si", 0.1982, 0.8563, 0.7995], ["O", 0.0605, 0.6869, 0.9127], ["O", 0.7965, 0.5514, 0.7884], ["Hf", 0.3672, 0.3926, 0.7796], ["Si", 0.9896, 0.148, 0.6307], ["O", 0.9501, 0.013, 0.8018], ["O", 0.3265, 0.1657, 0.6227], ["Si", 0.2062, 0.5893, 0.6458], ["Si", 0.2797, 0.5069, 0.942], ["O", 0.3541, 0.4279, 0.9272], ["O", 0.3076, 0.6113, 0.6203], ["O", 0.8144, 0.096, 0.8987], ["O", 0.9326, 0.7225, 0.7308], ["O", 0.6598, 0.2639, 0.6228], ["Si", 0.6715, 0.8169, 0.6542], ["O", 0.2201, 0.5633, 0.9178], ["O", 0.4606, 0.4647, 0.6562], ["O", 0.7888, 0.861, 0.9111], ["O", 0.0433, 0.8561, 0.7963], ["O", 0.4694, 0.9111, 0.7004], ["Si", 0.8433, 0.1333, 0.6794], ["Si", 0.6392, 0.9149, 0.8335], ["O", 0.1553, 0.8421, 0.6231], ["O", 0.6984, 0.8107, 0.9624], ["O", 0.4351, 0.1192, 0.7246], ["O", 0.1844, 0.46, 0.6645], ["O", 0.5263, 0.3289, 0.9224], ["Si", 0.0204, 0.7017, 0.6381], ["Hf", 0.2759, 0.1846, 0.7262], ["O", 0.2474, 0.0111, 0.9044], ["O", 0.2904, 0.9409, 0.7733], ["O", 0.1468, 0.2822, 0.6212], ["O", 0.8245, 0.2893, 0.8635]]}, "structure_after_r2scan": {"lattice_angstrom": [[9.567, 5.524, 0.0], [-9.567, 5.524, 0.0], [0.0, 0.0, 48.001]], "sites_fractional": [["Ga", 0.0018, 0.5012, 0.5815], ["Ga", 0.1661, 0.8352, 0.5834], ["Ga", 0.9978, 0.9964, 0.5836], ["Ga", 0.1707, 0.3317, 0.5826], ["Ga", 0.3375, 0.6637, 0.5847], ["Ga", 0.3322, 0.17, 0.5847], ["Ga", 0.5167, 0.5021, 0.5847], ["Ga", 0.6703, 0.8355, 0.5851], ["Ga", 0.4996, 0.9973, 0.5848], ["Ga", 0.6649, 0.3266, 0.5876], ["Ga", 0.8314, 0.6605, 0.5862], ["Ga", 0.8321, 0.1644, 0.5827], ["N", 0.1695, 0.6681, 0.5718], ["N", 0.3322, 0.0016, 0.5715], ["N", 0.1663, 0.1637, 0.5701], ["N", 0.3423, 0.4971, 0.5719], ["N", 0.5004, 0.8312, 0.5716], ["N", 0.5024, 0.3291, 0.5715], ["N", 0.6741, 0.6721, 0.5708], ["N", 0.8337, 0.999, 0.57], ["N", 0.6653, 0.1628, 0.5711], ["N", 0.8306, 0.4927, 0.5721], ["N", 0.9983, 0.8302, 0.5712], ["N", 0.0047, 0.3369, 0.5709], ["Ga", 0.1678, 0.6676, 0.5301], ["Ga", 0.3336, 0.001, 0.5306], ["Ga", 0.1668, 0.1655, 0.5299], ["Ga", 0.3355, 0.4997, 0.5307], ["Ga", 0.5009, 0.8337, 0.5308], ["Ga", 0.5005, 0.3324, 0.5308], ["Ga", 0.6681, 0.6682, 0.5305], ["Ga", 0.833, 0.9991, 0.53], ["Ga", 0.666, 0.1664, 0.5306], ["Ga", 0.8314, 0.4986, 0.5307], ["Ga", 0.9991, 0.8329, 0.5306], ["Ga", 0.0004, 0.3333, 0.5298], ["N", 0.0, 0.5, 0.5171], ["N", 0.1667, 0.8333, 0.5171], ["N", 0.0, 0.0, 0.5171], ["N", 0.1667, 0.3333, 0.5171], ["N", 0.3333, 0.6667, 0.5171], ["N", 0.3333, 0.1667, 0.5171], ["N", 0.5, 0.5, 0.5171], ["N", 0.6667, 0.8333, 0.5171], ["N", 0.5, 0.0, 0.5171], ["N", 0.6667, 0.3333, 0.5171], ["N", 0.8333, 0.6667, 0.5171], ["N", 0.8333, 0.1667, 0.5171], ["Ga", 0.0, 0.5, 0.4763], ["Ga", 0.1667, 0.8333, 0.4763], ["Ga", 0.0, 0.0, 0.4763], ["Ga", 0.1667, 0.3333, 0.4763], ["Ga", 0.3333, 0.6667, 0.4763], ["Ga", 0.3333, 0.1667, 0.4763], ["Ga", 0.5, 0.5, 0.4763], ["Ga", 0.6667, 0.8333, 0.4763], ["Ga", 0.5, 0.0, 0.4763], ["Ga", 0.6667, 0.3333, 0.4763], ["Ga", 0.8333, 0.6667, 0.4763], ["Ga", 0.8333, 0.1667, 0.4763], ["N", 0.1667, 0.6667, 0.463], ["N", 0.3333, 1.0, 0.463], ["N", 0.1667, 0.1667, 0.463], ["N", 0.3333, 0.5, 0.463], ["N", 0.5, 0.8333, 0.463], ["N", 0.5, 0.3333, 0.463], ["N", 0.6667, 0.6667, 0.463], ["N", 0.8333, 1.0, 0.463], ["N", 0.6667, 0.1667, 0.463], ["N", 0.8333, 0.5, 0.463], ["N", 0.0, 0.8333, 0.463], ["N", 1.0, 0.3333, 0.463], ["Ga", 0.1667, 0.6667, 0.4222], ["Ga", 0.3333, 1.0, 0.4222], ["Ga", 0.1667, 0.1667, 0.4222], ["Ga", 0.3333, 0.5, 0.4222], ["Ga", 0.5, 0.8333, 0.4222], ["Ga", 0.5, 0.3333, 0.4222], ["Ga", 0.6667, 0.6667, 0.4222], ["Ga", 0.8333, 1.0, 0.4222], ["Ga", 0.6667, 0.1667, 0.4222], ["Ga", 0.8333, 0.5, 0.4222], ["Ga", 0.0, 0.8333, 0.4222], ["Ga", 1.0, 0.3333, 0.4222], ["N", 0.0, 0.5, 0.4089], ["N", 0.1667, 0.8333, 0.4089], ["N", 0.0, 0.0, 0.4089], ["N", 0.1667, 0.3333, 0.4089], ["N", 0.3333, 0.6667, 0.4089], ["N", 0.3333, 0.1667, 0.4089], ["N", 0.5, 0.5, 0.4089], ["N", 0.6667, 0.8333, 0.4089], ["N", 0.5, 0.0, 0.4089], ["N", 0.6667, 0.3333, 0.4089], ["N", 0.8333, 0.6667, 0.4089], ["N", 0.8333, 0.1667, 0.4089], ["Ga", 0.0, 0.5, 0.3681], ["Ga", 0.1667, 0.8333, 0.3681], ["Ga", 0.0, 0.0, 0.3681], ["Ga", 0.1667, 0.3333, 0.3681], ["Ga", 0.3333, 0.6667, 0.3681], ["Ga", 0.3333, 0.1667, 0.3681], ["Ga", 0.5, 0.5, 0.3681], ["Ga", 0.6667, 0.8333, 0.3681], ["Ga", 0.5, 0.0, 0.3681], ["Ga", 0.6667, 0.3333, 0.3681], ["Ga", 0.8333, 0.6667, 0.3681], ["Ga", 0.8333, 0.1667, 0.3681], ["N", 0.1667, 0.6667, 0.3548], ["N", 0.3333, 1.0, 0.3548], ["N", 0.1667, 0.1667, 0.3548], ["N", 0.3333, 0.5, 0.3548], ["N", 0.5, 0.8333, 0.3548], ["N", 0.5, 0.3333, 0.3548], ["N", 0.6667, 0.6667, 0.3548], ["N", 0.8333, 1.0, 0.3548], ["N", 0.6667, 0.1667, 0.3548], ["N", 0.8333, 0.5, 0.3548], ["N", 0.0, 0.8333, 0.3548], ["N", 1.0, 0.3333, 0.3548], ["H", 0.3333, 1.0, 0.3335], ["H", 0.1667, 0.1667, 0.3335], ["H", 0.3333, 0.5, 0.3335], ["H", 0.5, 0.8333, 0.3335], ["H", 0.6667, 0.6667, 0.3335], ["H", 0.6667, 0.1667, 0.3335], ["H", 0.8333, 0.5, 0.3335], ["H", 0.0, 0.8333, 0.3335], ["H", 1.0, 0.3333, 0.3335], ["Ga", 0.9966, 0.5093, 0.9987], ["Ga", 0.1668, 0.8402, 0.0007], ["Ga", 0.9947, 0.9992, 0.9969], ["Ga", 0.1624, 0.3395, 0.0002], ["Ga", 0.3359, 0.6663, 0.9997], ["Ga", 0.332, 0.1704, 0.9992], ["Ga", 0.501, 0.4994, 0.0018], ["Ga", 0.6673, 0.8349, 0.9998], ["Ga", 0.4996, 0.0079, 0.9996], ["Ga", 0.6637, 0.3308, 0.9999], ["Ga", 0.8299, 0.6674, 0.0022], ["Ga", 0.8309, 0.1679, 0.9994], ["N", 0.1696, 0.6718, 0.0124], ["N", 0.3321, 0.0061, 0.0147], ["N", 0.1602, 0.1677, 0.0109], ["N", 0.3322, 0.4975, 0.0142], ["N", 0.5006, 0.8371, 0.0119], ["N", 0.4984, 0.3302, 0.0142], ["N", 0.6653, 0.6675, 0.0143], ["N", 0.8338, 0.0015, 0.0132], ["N", 0.6686, 0.1687, 0.014], ["N", 0.8293, 0.5021, 0.0136], ["N", 0.9945, 0.835, 0.013], ["N", 0.9978, 0.3419, 0.0125], ["Ga", 0.1673, 0.6673, 0.0533], ["Ga", 0.3339, 0.0014, 0.0542], ["Ga", 0.1655, 0.1662, 0.0529], ["Ga", 0.333, 0.4993, 0.0543], ["Ga", 0.5003, 0.8344, 0.0532], ["Ga", 0.4998, 0.3319, 0.0541], ["Ga", 0.6666, 0.667, 0.0545], ["Ga", 0.8338, 0.0004, 0.0535], ["Ga", 0.6671, 0.1667, 0.0539], ["Ga", 0.8326, 0.4998, 0.0541], ["Ga", 0.9994, 0.8344, 0.0539], ["Ga", 0.9991, 0.3345, 0.0534], ["N", 0.0, 0.5, 0.0674], ["N", 0.1667, 0.8333, 0.0674], ["N", 0.0, 0.0, 0.0674], ["N", 0.1667, 0.3333, 0.0674], ["N", 0.3333, 0.6667, 0.0674], ["N", 0.3333, 0.1667, 0.0674], ["N", 0.5, 0.5, 0.0674], ["N", 0.6667, 0.8333, 0.0674], ["N", 0.5, 0.0, 0.0674], ["N", 0.6667, 0.3333, 0.0674], ["N", 0.8333, 0.6667, 0.0674], ["N", 0.8333, 0.1667, 0.0674], ["Ga", 0.0, 0.5, 0.1082], ["Ga", 0.1667, 0.8333, 0.1082], ["Ga", 0.0, 0.0, 0.1082], ["Ga", 0.1667, 0.3333, 0.1082], ["Ga", 0.3333, 0.6667, 0.1082], ["Ga", 0.3333, 0.1667, 0.1082], ["Ga", 0.5, 0.5, 0.1082], ["Ga", 0.6667, 0.8333, 0.1082], ["Ga", 0.5, 0.0, 0.1082], ["Ga", 0.6667, 0.3333, 0.1082], ["Ga", 0.8333, 0.6667, 0.1082], ["Ga", 0.8333, 0.1667, 0.1082], ["N", 0.1667, 0.6667, 0.1215], ["N", 0.3333, 1.0, 0.1215], ["N", 0.1667, 0.1667, 0.1215], ["N", 0.3333, 0.5, 0.1215], ["N", 0.5, 0.8333, 0.1215], ["N", 0.5, 0.3333, 0.1215], ["N", 0.6667, 0.6667, 0.1215], ["N", 0.8333, 1.0, 0.1215], ["N", 0.6667, 0.1667, 0.1215], ["N", 0.8333, 0.5, 0.1215], ["N", 0.0, 0.8333, 0.1215], ["N", 1.0, 0.3333, 0.1215], ["Ga", 0.1667, 0.6667, 0.1623], ["Ga", 0.3333, 1.0, 0.1623], ["Ga", 0.1667, 0.1667, 0.1623], ["Ga", 0.3333, 0.5, 0.1623], ["Ga", 0.5, 0.8333, 0.1623], ["Ga", 0.5, 0.3333, 0.1623], ["Ga", 0.6667, 0.6667, 0.1623], ["Ga", 0.8333, 1.0, 0.1623], ["Ga", 0.6667, 0.1667, 0.1623], ["Ga", 0.8333, 0.5, 0.1623], ["Ga", 0.0, 0.8333, 0.1623], ["Ga", 1.0, 0.3333, 0.1623], ["N", 0.0, 0.5, 0.1757], ["N", 0.1667, 0.8333, 0.1757], ["N", 0.0, 0.0, 0.1757], ["N", 0.1667, 0.3333, 0.1757], ["N", 0.3333, 0.6667, 0.1757], ["N", 0.3333, 0.1667, 0.1757], ["N", 0.5, 0.5, 0.1757], ["N", 0.6667, 0.8333, 0.1757], ["N", 0.5, 0.0, 0.1757], ["N", 0.6667, 0.3333, 0.1757], ["N", 0.8333, 0.6667, 0.1757], ["N", 0.8333, 0.1667, 0.1757], ["Ga", 0.0, 0.5, 0.2164], ["Ga", 0.1667, 0.8333, 0.2164], ["Ga", 0.0, 0.0, 0.2164], ["Ga", 0.1667, 0.3333, 0.2164], ["Ga", 0.3333, 0.6667, 0.2164], ["Ga", 0.3333, 0.1667, 0.2164], ["Ga", 0.5, 0.5, 0.2164], ["Ga", 0.6667, 0.8333, 0.2164], ["Ga", 0.5, 0.0, 0.2164], ["Ga", 0.6667, 0.3333, 0.2164], ["Ga", 0.8333, 0.6667, 0.2164], ["Ga", 0.8333, 0.1667, 0.2164], ["N", 0.1667, 0.6667, 0.2298], ["N", 0.3333, 1.0, 0.2298], ["N", 0.1667, 0.1667, 0.2298], ["N", 0.3333, 0.5, 0.2298], ["N", 0.5, 0.8333, 0.2298], ["N", 0.5, 0.3333, 0.2298], ["N", 0.6667, 0.6667, 0.2298], ["N", 0.8333, 1.0, 0.2298], ["N", 0.6667, 0.1667, 0.2298], ["N", 0.8333, 0.5, 0.2298], ["N", 0.0, 0.8333, 0.2298], ["N", 1.0, 0.3333, 0.2298], ["H", 0.3333, 1.0, 0.251], ["H", 0.1667, 0.1667, 0.251], ["H", 0.3333, 0.5, 0.251], ["H", 0.5, 0.8333, 0.251], ["H", 0.6667, 0.6667, 0.251], ["H", 0.6667, 0.1667, 0.251], ["H", 0.8333, 0.5, 0.251], ["H", 0.0, 0.8333, 0.251], ["H", 1.0, 0.3333, 0.251], ["Si", 0.6365, 0.5291, 0.6499], ["O", 0.9519, 0.4515, 0.7652], ["Si", 0.2122, 0.7043, 0.9122], ["O", 0.142, 0.9774, 0.7301], ["O", 0.5247, 0.7499, 0.6686], ["O", 0.5584, 0.5253, 0.798], ["O", 0.0718, 0.575, 0.6346], ["O", 0.7757, 0.7447, 0.772], ["O", 0.3342, 0.2097, 0.9598], ["O", 0.5327, 0.4834, 0.9655], ["O", 0.6814, 0.2309, 0.9113], ["O", 0.8952, 0.6578, 0.6213], ["Hf", 0.1717, 0.0804, 0.8787], ["O", 0.3562, 0.625, 0.964], ["O", 0.5221, 0.1455, 0.6704], ["Si", 0.7132, 0.9122, 0.8934], ["Si", 0.4126, 0.7534, 0.6885], ["Hf", 0.323, 0.0011, 0.9419], ["O", 0.2974, 0.5327, 0.7636], ["Si", 0.8272, 0.8406, 0.9455], ["O", 0.2774, 0.7212, 0.6692], ["O", 0.3576, 0.6213, 0.7096], ["O", 0.2655, 0.9177, 0.8306], ["O", 0.9704, 0.225, 0.827], ["O", 0.5931, 0.9984, 0.764], ["Hf", 0.997, 0.1981, 0.9355], ["O", 0.8831, 0.1685, 0.7135], ["Hf", 0.6748, 0.8803, 0.7666], ["O", 0.8185, 0.3321, 0.8121], ["O", 0.6953, 0.3391, 0.9631], ["O", 0.2867, 0.961, 0.6839], ["O", 0.6731, 0.296, 0.7658], ["Si", 0.9584, 0.8813, 0.8224], ["Hf", 0.9715, 0.8657, 0.7576], ["O", 0.3211, 0.8273, 0.9315], ["O", 0.6437, 0.8286, 0.8054], ["Si", 0.6764, 0.276, 0.6565], ["O", 0.6941, 0.4293, 0.6644], ["O", 0.9935, 0.5689, 0.9632], ["O", 0.1875, 0.2738, 0.7977], ["Si", 0.4095, 0.5772, 0.7369], ["O", 0.4109, 0.4299, 0.737], ["O", 0.7825, 0.2301, 0.6709], ["O", 0.6228, 0.5103, 0.616], ["Si", 0.8228, 0.222, 0.8331], ["O", 0.1671, 0.9069, 0.9663], ["O", 0.2755, 0.7499, 0.8803], ["Si", 0.3984, 0.0698, 0.8414], ["O", 0.1705, 0.6928, 0.7967], ["O", 0.4775, 0.8203, 0.8434], ["O", 0.1236, 0.209, 0.7357], ["Si", 0.8129, 0.2313, 0.8974], ["O", 0.0208, 0.7297, 0.6712], ["Hf", 0.5008, 0.1126, 0.773], ["O", 0.0301, 0.9427, 0.8509], ["O", 0.0944, 0.1621, 0.9028], ["Si", 0.9594, 0.1444, 0.74], ["O", 0.2806, 0.2167, 0.6869], ["Si", 0.434, 0.363, 0.9443], ["Si", 0.8081, 0.4008, 0.7832], ["Hf", 0.2801, 0.3308, 0.6565], ["O", 0.9572, 0.3255, 0.913], ["O", 0.8676, 0.1712, 0.6197], ["O", 0.3366, 0.1665, 0.8519], ["O", 0.548, 0.8633, 0.8956], ["Si", 0.0205, 0.1781, 0.8001], ["O", 0.1809, 0.7021, 0.7301], ["O", 0.4889, 0.055, 0.9643], ["Si", 0.6767, 0.3495, 0.9307], ["O", 0.4958, 0.1331, 0.8137], ["O", 0.8542, 0.1625, 0.9626], ["O", 0.9627, 0.9913, 0.9558], ["O", 0.7014, 0.0639, 0.8263], ["Si", 0.4446, 0.0383, 0.6977], ["O", 0.7353, 0.8951, 0.8598], ["Si", 0.4348, 0.8624, 0.8732], ["O", 0.9417, 0.1907, 0.7715], ["Si", 0.7276, 0.6292, 0.7975], ["O", 0.8024, 0.5008, 0.9205], ["O", 0.4646, 0.021, 0.8666], ["O", 0.3784, 0.2252, 0.767], ["O", 0.4563, 0.9789, 0.6219], ["O", 0.0011, 0.1798, 0.6647], ["O", 0.8728, 0.9718, 0.7436], ["Hf", 0.3342, 0.0182, 0.642], ["O", 0.5499, 0.7151, 0.7454], ["Hf", 0.1085, 0.799, 0.708], ["O", 0.8723, 0.7191, 0.9516], ["O", 0.8127, 0.7338, 0.8237], ["Hf", 0.146, 0.5887, 0.7633], ["O", 0.7642, 0.9668, 0.6728], ["O", 0.1484, 0.3612, 0.9598], ["O", 0.996, 0.0151, 0.6219], ["Si", 0.9349, 0.6187, 0.9379], ["O", 0.7194, 0.6937, 0.6601], ["O", 0.6768, 0.8443, 0.6227], ["Si", 0.2093, 0.8537, 0.8007], ["O", 0.0581, 0.6902, 0.9145], ["O", 0.8048, 0.5415, 0.7914], ["Hf", 0.376, 0.3887, 0.7811], ["Si", 0.9933, 0.1538, 0.6309], ["O", 0.9598, 0.0055, 0.8013], ["O", 0.3273, 0.1767, 0.6248], ["Si", 0.2194, 0.5885, 0.6471], ["Si", 0.2729, 0.5033, 0.9422], ["O", 0.3501, 0.427, 0.9273], ["O", 0.3226, 0.6229, 0.6213], ["O", 0.8, 0.0764, 0.902], ["O", 0.9422, 0.7236, 0.7318], ["O", 0.6665, 0.2676, 0.6235], ["Si", 0.6786, 0.8174, 0.6552], ["O", 0.2086, 0.5576, 0.9184], ["O", 0.474, 0.4632, 0.6589], ["O", 0.7841, 0.8428, 0.9124], ["O", 0.0523, 0.848, 0.7975], ["O", 0.4782, 0.9118, 0.7016], ["Si", 0.8507, 0.1339, 0.6803], ["Si", 0.6395, 0.9003, 0.8343], ["O", 0.1623, 0.8439, 0.6242], ["O", 0.6942, 0.8104, 0.9634], ["O", 0.4458, 0.119, 0.7252], ["O", 0.207, 0.4589, 0.6645], ["O", 0.5249, 0.3306, 0.9221], ["Si", 0.03, 0.7, 0.6392], ["Hf", 0.2888, 0.1864, 0.7273], ["O", 0.247, 0.0083, 0.9039], ["O", 0.2999, 0.9416, 0.7747], ["O", 0.1476, 0.2879, 0.6209], ["O", 0.8165, 0.2638, 0.8645]]}, "definitions": "The barrier for holes is the channel's valence edge less the insulator's, and that for electrons is the insulator's conduction edge less the channel's. By our own rule, the glass's valence edge passes over one filled level for every 20 anions, which in oxides usually puts it 0.2 to 0.7 eV under the highest, and with nitrogen can put it further. Its conduction edge passes over up to as many empty levels that are spread over fewer than ten atoms.", "notes_on_the_results": {"known_limit": "Against 12 measured cases on GaN and SiC, ten of this method's conduction edges were within about 0.8 eV, as often high as low. MgO's was about 3 eV too low, and that of an oxide of Al and Ti 1.5 eV too high. So a change in the barrier for electrons between insulators was no better than predicting none. "}, "run_times": ["r²SCAN and HSE06 on the channel's crystal (4 atoms): 11 s on 16 vCPUs (Intel Xeon).", "melt, quench and vibrations of the glass with PET-MAD, 6 runs (111 atoms): 2,100 to 2,562 s each on 4 vCPUs (AMD EPYC).", "r²SCAN relaxation of the glass in the DFT code, 6 runs (111 atoms): 136 to 384 s each on 16 vCPUs (AMD EPYC, Intel Xeon).", "levels of the glass in the DFT code, once with HSE06 and twice with dielectric-dependent PBE0, 6 runs (111 atoms): 381 to 595 s each on 16 vCPUs (AMD EPYC, Intel Xeon).", "melt and quench of the insulator on the channel with PET-MAD, 10 runs (297 atoms): 703 to 1,660 s each on 16 vCPUs (AMD EPYC, Intel Xeon).", "r²SCAN relaxation of the stack in the DFT code, 10 runs (387 atoms): 395 to 1,138 s each on 16 vCPUs (AMD EPYC, Intel Xeon)."]}